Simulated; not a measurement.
{"formula": "Sr2MgZrS5", "space_group": "Cmc2_1", "property": "piezoelectric response", "method": {"name": "r²SCAN, from the Berry phases and stresses of strained cells, the Born charges and the vibrations at Γ, at 0 K", "program": "dft", "known_error": "In our tests of r²SCAN on three crystals like wurtzite, d₃₃ was 2 to 20% from the measured one, and a soft crystal's coefficients, or those whose electrons' and atoms' parts largely cancel, can be much further off."}, "notes": ["The coefficients are the independent ones of one domain, in Voigt's notation, with x along a and y in the plane of a and b. e is for a held strain, and d for a free crystal. Both change sign in the inverted crystal.", "The remaining notes are on the crystal's structure and ground state.", "The gap in r²SCAN is typically 20 to 30% too narrow, by our tests."], "values": {"largest_longitudinal_e_C_per_m2": 0.89, "largest_longitudinal_d_pC_per_N": 20.2, "largest_shear_d_pC_per_N": 17.8, "size_of_hydrostatic_d_pC_per_N": 17.8, "largest_longitudinal_g_mV_m_per_N": 133, "largest_thickness_coupling_k2_percent": 11.1, "largest_shear_thickness_coupling_k2_percent": 2.8, "largest_clamped_film_e31f_C_per_m2": 0.3, "largest_harvesting_figure_GPa": 0.58, "e_C_per_m2": {"e15": 0.41, "e24": 0.17, "e31": 0.21, "e32": 0.47, "e33": 0.89}, "d_pC_per_N": {"d15": 17.8, "d24": 6.1, "d31": -2.4, "d32": -0.1, "d33": 20.2}, "elastic_constants_GPa": {"C11": 110, "C12": 22.1, "C13": 23.5, "C22": 65.0, "C23": 26.1, "C33": 46.7, "C44": 27.5, "C55": 23.2, "C66": 32.3}}, "structure": {"cell": {"a": 3.95, "b": 16.83, "c": 12.851}, "sites": [["Sr", "4a", 0, 0.0946, 0], ["Sr", "4a", 0, 0.1305, 0.3636], ["Mg", "4a", 0, 0.4486, 0.219], ["Zr", "4a", 0, 0.2196, 0.6451], ["S", "4a", 0, 0.0668, 0.6127], ["S", "4a", 0, 0.2731, 0.0075], ["S", "4a", 0, 0.3004, 0.2752], ["S", "4a", 0, 0.3667, 0.6712], ["S", "4a", 0, 0.4986, 0.8897]], "relaxed_in": "r²SCAN", "starting_structure": "a calculated one from the Alexandria database"}, "ground_state": {"method": "r²SCAN", "program": "dft", "energy_above_hull_meV_per_atom": 36, "magnetic_order": "none"}, "notes_on_the_results": {"notes": ["The longitudinal e is largest in size along c, at +0.89 C/m². Of that, −0.03 comes from the electrons with the atoms held, and +0.92 from the atoms' shifts, to which the vibration at 49 cm⁻¹ (34% Sr, 31% S and 28% Zr, by kinetic energy) gives +0.67.", "A plate's most nearly longitudinal thickness vibration has a coupling k² of up to 11.1%, with the plate's normal along c. Along it, the static permittivity with the cell held is 15.2, and the stiffness against stretching is 47 GPa. A shear thickness vibration's k² is up to 2.8%, with the normal along (x, y, z) = (0.57, 0.00, 0.82). Its motion is along (x, y, z) = (−0.62, 0.00, 0.79), with an e of 0.39 C/m² in size and a stiffness at zero field of 22.6 GPa. The static permittivity along that normal is 26.6.", "In a film that its substrate holds in the plane, the transverse coefficient e₃₁,f, which is the charge on its faces for a stretch in the plane, is up to 0.30 C/m² in size, with the film's normal along (x, y, z) = (0.00, 0.75, 0.66). With that normal, e₃₁,f is +0.30 C/m² for a stretch along (x, y, z) = (0.00, −0.66, 0.75), against −0.06 for one across that. Of the +0.30, +0.03 comes from the electrons with the atoms held, and +0.27 from the atoms' shifts, to which the vibration at 49 cm⁻¹ (34% Sr, 31% S and 28% Zr, by kinetic energy) gives +0.35. The harvesting figure e₃₁,f²/ε is up to 0.58 GPa, with the normal along (x, y, z) = (0.00, 0.75, 0.66), where the film's relative permittivity is 17.2.", "In size, the largest longitudinal d is 20.2 pC/N, along c. The largest voltage coefficient g of a plate with electrodes on its faces, which is d over the free crystal's permittivity, both along its normal, is 133 mV m/N, along c. The largest shear coefficient of any cut is 17.8 pC/N in size, with the field along a, and the shear in a plane that contains the field. The hydrostatic coefficient, which is the polarisation that an equal pressure on all sides gives, is 17.8 pC/N in size. For a field along the polar axis, in whichever sense gives the larger result, the least of the three principal strain coefficients is −2.4 pC/N."]}, "run_times": {"this_property": ["r²SCAN DFPT Γ-point phonons, permittivity and Born charges with their ground state (18 atoms, 81 k-points, further k-points of its own for the field's response): 2.0 min on 16 vCPUs (AMD EPYC).", "r²SCAN single point with Berry-phase polarisation, 7 runs (18 atoms, 243 k-points): 15 to 46 s each on 16 vCPUs, summing to 3.0 min.", "Together these used 81 vCPU-minutes."]}}